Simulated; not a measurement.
{"formula": "C10H16N2O9S3", "space_group": "P-1", "property": "relaxed structure and formation energy", "method": {"name": "r²SCAN+rVV10", "program": "dft", "known_error": "On molecular and organic crystals with hydrogen in our tests, none with a Hubbard U, it put 14 formation energies 0.1 eV per atom below their measured enthalpies, and made volumes 5% too small, on average. Its competing phases and elements may have used any of our builds. Put on one zero, their energies agreed within 0.13 meV per atom in nine of ten, but about one magnetic run in fifty ended in another state."}, "notes": ["The hull is built from a list of measured and predicted phases of these elements, in the same method. Most of those were relaxed by a learned potential and then loosely by DFT, which in a few left the potential's cell as it was.", "The formation energy leaves out zero-point energy, which matters with so much hydrogen.", "The cohesive energy is relative to free atoms, and not to free molecules.", "An organic compound can lie far above the hull and still keep, since its bonds change only over high barriers.", "The groups are judged by their atoms' distances, and leave out bonds to metals.", "A label such as C1 counts that element's sites, in the structure's order.", "The formation energy is relative to graphite, H₂ molecules, O₂ molecules, N₂ molecules and orthorhombic S₈.", "Our list of phases has no other structure of this formula, so none was compared.", "In a crystal of molecules, the gap in r²SCAN+rVV10 was typically 35 to 45% narrower than by G₀W₀ in our tests."], "structure": {"cell": {"a": 7.865, "b": 8.413, "c": 12.648, "alpha": 74.84, "beta": 78.88, "gamma": 67.68}, "sites": [["C", "2i", 0.0287, 0.491, 0.167], ["C", "2i", 0.0416, 0.742, 0.5366], ["C", "2i", 0.1559, 0.7003, 0.3511], ["C", "2i", 0.2593, 1.0005, 0.0439], ["C", "2i", 0.2794, 0.7319, 0.2453], ["C", "2i", 0.2962, 0.8401, 0.4382], ["C", "2i", 0.3304, 0.7311, 0.7659], ["C", "2i", 0.3507, 0.5743, 0.1885], ["C", "2i", 0.3974, 0.1445, 0.6281], ["C", "2i", 0.4499, 0.765, 0.2616], ["H", "2i", 0.0207, 0.5492, 0.8933], ["H", "2i", 0.0356, 0.8298, 0.5875], ["H", "2i", 0.0703, 0.388, 0.8111], ["H", "2i", 0.0665, 0.3843, 0.238], ["H", "2i", 0.0953, 0.2312, 0.4843], ["H", "2i", 0.0966, 0.6052, 0.5792], ["H", "2i", 0.1605, 0.1112, -0.0051], ["H", "2i", 0.2568, 0.6386, 0.7904], ["H", "2i", 0.2637, 0.8405, 0.7019], ["H", "2i", 0.315, 0.89, 0.0027], ["H", "2i", 0.3223, 0.1131, 0.7075], ["H", "2i", 0.3086, 0.2635, 0.5787], ["H", "2i", 0.3441, 0.7745, 0.8364], ["H", "2i", 0.3651, 0.0387, 0.0635], ["H", "2i", 0.4433, 0.0377, 0.5849], ["H", "2i", 0.4704, 0.5872, 0.1305], ["O", "2i", 0.033, 0.0806, 0.85], ["O", "2i", 0.0519, 0.6219, 0.3566], ["O", "2i", 0.1021, 0.0725, 0.2345], ["O", "2i", 0.1772, 0.6812, 0.0087], ["O", "2i", 0.2916, 0.9057, 0.5137], ["O", "2i", 0.3409, 0.262, 0.3198], ["O", "2i", 0.3616, 0.3678, 0.0674], ["O", "2i", 0.4158, 0.2574, 0.8073], ["O", "2i", 0.4708, 0.4426, 0.3848], ["N", "2i", 0.1627, 0.7707, 0.4353], ["N", "2i", 0.4407, 0.8243, 0.3535], ["S", "2i", 0.1271, 0.9481, 0.168], ["S", "2i", 0.2296, 0.5286, 0.0969], ["S", "2i", 0.4497, 0.3735, 0.2964]], "relaxed_in": "r²SCAN+rVV10", "before_relaxation": {"source": "a measured one from the Crystallography Open Database", "space_group": "P-1", "cell": {"a": 7.941, "b": 8.58, "c": 12.756, "alpha": 77.08, "beta": 79.5, "gamma": 67.83}, "sites": [["C", "2i", 0.0322, 0.4844, 0.1658], ["C", "2i", 0.0413, 0.7375, 0.5362], ["C", "2i", 0.1548, 0.6946, 0.3517], ["C", "2i", 0.2607, 0.9777, 0.0503], ["C", "2i", 0.2785, 0.7242, 0.2471], ["C", "2i", 0.2937, 0.8316, 0.4421], ["C", "2i", 0.3354, 0.7318, 0.771], ["C", "2i", 0.3507, 0.5678, 0.1887], ["C", "2i", 0.4073, 0.1445, 0.6232], ["C", "2i", 0.4472, 0.757, 0.2663], ["H", "2i", 0.0235, 0.5504, 0.8833], ["H", "2i", 0.0409, 0.8099, 0.5859], ["H", "2i", 0.0546, 0.4102, 0.8105], ["H", "2i", 0.0637, 0.394, 0.2289], ["H", "2i", 0.083, 0.2309, 0.4825], ["H", "2i", 0.0848, 0.6175, 0.5712], ["H", "2i", 0.1836, 0.0775, 0.0046], ["H", "2i", 0.2667, 0.654, 0.7949], ["H", "2i", 0.2684, 0.8301, 0.7199], ["H", "2i", 0.307, 0.8794, 0.0126], ["H", "2i", 0.3317, 0.1306, 0.692], ["H", "2i", 0.3338, 0.2378, 0.5721], ["H", "2i", 0.3508, 0.7715, 0.8338], ["H", "2i", 0.3639, 0.0021, 0.0658], ["H", "2i", 0.4527, 0.0383, 0.5935], ["H", "2i", 0.461, 0.5816, 0.1413], ["O", "2i", 0.0284, 0.094, 0.8464], ["O", "2i", 0.05, 0.6224, 0.353], ["O", "2i", 0.108, 0.0531, 0.2393], ["O", "2i", 0.1803, 0.664, 0.0129], ["O", "2i", 0.2877, 0.8976, 0.517], ["O", "2i", 0.3407, 0.2717, 0.3162], ["O", "2i", 0.3611, 0.3628, 0.0685], ["O", "2i", 0.422, 0.2631, 0.8019], ["O", "2i", 0.4767, 0.4431, 0.3784], ["N", "2i", 0.1637, 0.7618, 0.4371], ["N", "2i", 0.4368, 0.8155, 0.3586], ["S", "2i", 0.1309, 0.931, 0.1727], ["S", "2i", 0.2307, 0.5198, 0.0982], ["S", "2i", 0.4502, 0.3751, 0.2923]]}}, "values": {"formation_energy_eV_per_atom": -0.477, "energy_above_hull_meV_per_atom": 245, "cohesive_energy_eV_per_atom": 4.45, "band_gap_eV": 4.08, "gap_is_direct": true, "least_direct_gap_eV": 4.08, "density_g_per_cm3": 1.81, "volume_Å3_per_atom": 9.29, "magnetic_order": "none", "covalent_groups_of_non_metals_per_formula_unit": {"C10H16N2O9S3": 1}, "dimensions_of_bonding": 0, "is_polar": false, "nearest_neighbours_Å": {"C–H": 1.08, "C–O": 1.21, "C–N": 1.36, "O–S": 1.44, "C–C": 1.52}, "neighbours": {"C1, C4 and C7": "3 H at 1.09 Å and 1 S at 1.75 to 1.76 Å", "C2 and C9": "3 H at 1.08 to 1.09 Å and 1 N at 1.47 Å", "C3 and C10": "1 O at 1.21 to 1.22 Å, 1 N at 1.36 Å and 1 C at 1.52 to 1.53 Å", "C5": "3 C (1 at 1.52, 1 at 1.53 and 1 at 1.54 Å) and 1 S at 1.89 Å", "C6": "1 O at 1.21 Å and 2 N at 1.39 Å", "C8": "1 H at 1.10 Å, 1 C at 1.54 Å and 2 S at 1.83 and 1.88 Å", "H1, H2, H3, H4, H5, H6, H7, H8, H9, H10, H11, H12, H13, H14, H15 and H16": "1 C at 1.08 to 1.10 Å", "O1, O3, O4, O6, O7 and O9": "1 S at 1.44 to 1.45 Å", "O2, O5 and O8": "1 C at 1.21 to 1.22 Å", "N1 and N2": "3 C at 1.36 to 1.47 Å", "S1, S2 and S3": "2 O at 1.44 to 1.45 Å (117 to 119° apart) and 2 C at 1.75 to 1.89 Å"}, "lowest_mixture_of_other_formulas": [{"formula": "NH4HCO3", "space_group": "Pccn", "share_of_atoms": 0.5, "formation_energy_eV_per_atom": -0.965, "structure_is_from": "the Materials Project"}, {"formula": "H2O", "space_group": "R-3", "share_of_atoms": 0.225, "formation_energy_eV_per_atom": -1.067, "structure_is_from": "the Materials Project"}, {"formula": "C", "share_of_atoms": 0.2}, {"formula": "S", "share_of_atoms": 0.075}], "energy_above_that_mixture_meV_per_atom": 245}, "measured": ["Measured at 173 K: a = 7.941 Å, b = 8.580 Å, c = 12.756 Å, α = 77.08°, β = 79.50° and γ = 67.83° (Mallah et al., Acta Crystallographica E, 2015; COD 2240319). The relaxed volume is 4.7% smaller. In the measured cell, the relaxed fractional coordinates put every atom but H within 0.20 Å of its measured place, and every H within 0.32 Å. A measured place of H is often rough, above all where it was found with X-rays, which hardly see H and put it too near the atom that it is bonded to."], "notes_on_the_results": {"notes": ["DFT reaches this structure both by itself and after a learned potential has taken the relaxation's first steps. No distortion of lower symmetry was looked for, except any that an order of spins or orbitals brings, so the crystal may be unstable against one.", "The strongest bonds, judged by their lengths, form separate C₁₀H₁₆O₉N₂S₃ groups, and the shortest contact between those is H–O at 2.28 Å. Between atoms other than H it is O–O at 2.92 Å.", "No moments survive from a start with parallel spins.", "The band gap is direct, at a point near k = (0.11, 0.13, 0.11). The valence bands are as high at the zone-boundary point k = (0.5, 0, 0.5), to within 0.01 eV. The conduction bands are as low at Γ, to within 0.01 eV. Here k is in the reciprocal axes of the conventional cell."]}, "run_times": {"relaxation_and_ground_state": ["The learned potential PET-MAD, first guess at the structure, which DFT may not use (80 atoms): 46 s on 4 vCPUs (AMD EPYC).", "r²SCAN+rVV10 single point, 2 runs (80 atoms, spin-polarised): 9 s (12 k-points) and 25 s (18 k-points) on 16 vCPUs.", "r²SCAN+rVV10 relaxation, 4 runs (80 atoms): from 25 s (12 k-points, 7 steps) to 40 s (12 k-points, 11 steps) on 16 vCPUs (Intel Xeon), summing to 2.4 min.", "r²SCAN+rVV10 single point with band energies, 2 runs (80 atoms, 18 k-points): 29 s (bands at 66 k-points) and 34 s (bands at 95 k-points) on 16 vCPUs (Intel Xeon).", "Together these used 67 vCPU-minutes."]}}